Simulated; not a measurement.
{"formula": "BaCa2MgSi2O8", "space_group": "P-3", "property": "effective masses", "method": {"name": "r²SCAN without spin–orbit coupling or phonons, as the bare bands' conductivity masses, averaged over each edge's carriers at 300 K", "program": "The DFT code and BoltzTraP2 26.3.1"}, "notes": ["A carrier's mass is the harmonic mean over directions.", "The distance to the next band is the least at one k-point, among the states within 0.1 eV of the edge.", "Coordinates of k are in the reciprocal axes of the conventional cell.", "The remaining notes are on the crystal's structure and ground state.", "The gap in r²SCAN is typically 20 to 30% too narrow, by our tests."], "caution": "Some of these results are doubtful; see the notes after them.", "values": {"electron_mass_mₑ": 0.44, "electron_masses_by_direction_mₑ": {"in the ab plane": 0.41, "along c": 0.5}, "electron_density_of_states_mass_mₑ": 0.43, "effective_density_of_conduction_states_at_300_K_per_cm3": 7.2e+18, "conduction_bottom_at": "Γ", "distance_to_the_next_conduction_band_eV": 0.47, "hole_mass_mₑ": 6.4, "hole_masses_by_direction_mₑ": {"in the ab plane": 14, "along c": 3.0}, "hole_density_of_states_mass_mₑ": 10, "effective_density_of_valence_states_at_300_K_per_cm3": 8.4e+20, "valence_top_at": "near k = (0.33, 0.32, 0.04)", "distance_to_the_next_valence_band_eV": 0.0}, "structure": {"cell": {"a": 5.426, "c": 6.8}, "sites": [["Ba", "1a", 0, 0, 0], ["Ca", "2d", "1/3", "2/3", 0.3407], ["Mg", "1b", 0, 0, 0.5], ["Si", "2d", "1/3", "2/3", 0.7727], ["O", "2d", "1/3", "2/3", 0.0084], ["O", "6g", 0.1163, 0.3544, 0.6752]], "relaxed_in": "r²SCAN", "starting_structure": "a measured one from the Crystallography Open Database"}, "ground_state": {"method": "r²SCAN", "program": "dft", "energy_above_hull_meV_per_atom": 0, "magnetic_order": "none"}, "notes_on_the_results": {"notes": ["The remaining notes are on the crystal's structure and ground state.", "Learned potentials relaxed some other structures of this formula and put them higher, and DFT didn't calculate them, so one may still be lower."], "on_the_method": {"known_error": "We have no test on bands as narrow as its holes', whose masses depend strongly on the functional, and whose real carriers often hop as small polarons, while in our tests the electrons' masses of 12 semiconductors were 8% off HSE06's."}}, "run_times": {"this_property": ["r²SCAN single point with band energies, 3 runs (14 atoms, 72 k-points): from 3 s (bands at 1 k-point) to 15 s (bands at 52 k-points) on 4 vCPUs (AMD EPYC), summing to 29 s.", "r²SCAN single point with band energies, 4 runs (14 atoms, 72 k-points): from 6 s (bands at 295 k-points) to 9 s (bands at 320 k-points) on 16 vCPUs (AMD EPYC), summing to 27 s.", "BoltzTraP2, band interpolation and Boltzmann transport (14 atoms, 6 bands, 587 irreducible k-points): 25 s on 4 vCPUs (Intel Xeon).", "Together these used 11 vCPU-minutes."]}}